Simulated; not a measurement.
{"material": "amorphous SiO₂/largely crystalline HfO₂ with an oxide layer of 75% Zr and 25% Dy", "family": "dipole layers between amorphous silica and largely crystalline hafnia", "design": {"dopant": "Dy", "codopant": "Zr", "share": 75}, "added_cations_1e14_per_cm2": {"Dy": 1.81, "Zr": 5.44}, "method": "Learned potentials made this structure. NEP89 quenched the two films, and PET-MAD relaxed them, and then, with every mass set to 25 u, melted the middle of the stack at 5000 K, held it at 3200 K for 4.5 ps, cooled it to 1400 K in 9 ps and then to 100 K, and relaxed it. r²SCAN in our DFT code at 500 eV (PAW, Γ point, dipole correction) then relaxed it for up to 12 steps, towards 0.12 eV/Å. Atoms tagged 0 stayed where the potentials put them, and those tagged 2 moved as one body. The undoped stacks' and crystalline oxides' values were calculated beforehand in our DFT code, with the same PAW files. A threshold shift is the vacuum step of a blank, which is the same stack with a layer of HfO₂, less this stack's. The learned potential is poor for open 4f shells, so it melted Y in place of Dy, and only the DFT relaxation tells the two apart. There Dy is trivalent, with its 4f electrons held in the core, so their levels are left out of the gap.", "check_against_measurements": "This method missed its check: for six elements, differences between mean shifts were 0.32 V off, where 0.25 was allowed and predicting no change gives 0.44. That supports a large change's direction, and not its size. The other quantities are unchecked. Measured with Dy alone, in other stacks: about −0.25 V from a 1 nm cap, of which an unknown share reached the interface (Van Elshocht et al., Journal of Vacuum Science and Technology B 27, 209, 2009). No measured shift was compared for Zr.", "limits": "There is no silicon channel, gate metal or fixed charge, and the layer was put at the interface by hand. The potentials have no explicit long-range electrostatics. PET-MAD's energies favour large dipoles more than r²SCAN's do, so it probably exaggerates differences between layers. The slab's free faces can set its gap. The melt's height is fixed by an assumed volume for each oxide, which the added thickness mostly repeats.", "note": "This is one small glass. Its step scatters from glass to glass by 0.6 to 1.2 V, depending on the layer, so only the mean of many is a prediction. A state's shares are as our DFT code divides it among the atoms, and another division would give other shares.", "caution": "Some of these results are doubtful; see the notes after them.", "zero_of_the_shifts": "The blank only adds HfO₂ to HfO₂, which should shift nothing, yet its vacuum step lies 0.26 ± 0.05 V from that of the stack with no layer, for an unknown cause. So the zero of these shifts is unsure by about that much, and those from the blank were mostly more negative than the measured ones. This layer's mean shift is negative from the blank and positive from the stack with no layer, so the calculation doesn't show which way it moves a threshold.", "threshold_shift_of_all_cells_V": {"mean": -0.199, "standard_error": 0.063, "cells": 128, "mean_from_the_stack_with_no_layer": 0.065}, "r2SCAN": {"vacuum_step_hafnia_less_silica_eV": -1.494, "slab_gap_eV": 4.418, "highest_filled_state_shares": {"Si": 0.02, "O": 0.94, "Hf": 0.02, "Dy": 0.01, "Zr": 0.01}, "lowest_empty_state_shares": {"Si": 0.0, "O": 0.39, "Hf": 0.6, "Dy": 0.0, "Zr": 0.01}, "threshold_shift_V": -0.122, "largest_force_left_eV_per_angstrom": 0.252, "dopants": {"Dy": {"effective_coordination_number": 5.33, "oxygen_bond_angstrom": 2.248, "share_of_its_oxygens_on_Si": 0.42, "share_of_its_oxygens_on_Hf": 0.42}, "Zr": {"effective_coordination_number": 5.16, "oxygen_bond_angstrom": 2.073, "share_of_its_oxygens_on_Si": 0.04, "share_of_its_oxygens_on_Hf": 0.73}}, "Si_O_Si_bridges": 46, "oxygens_on_one_Si": 4, "O_O_bonds": 0}, "structure_from_the_learned_potentials": {"cell_angstrom": [10.5, 10.5, 29.0], "elements": "Si O Si O O O O O O Si O O O O Si Si O Si O Si O O O O Si O Si Si O O Si O O Si Si Si O O O Si O Si O O O Si Si Si Si O O O O O O O O O O O Si Si O O Si O O Si O O O O Hf O O O O O O O O O O O Hf Hf Hf O Hf O O O O O Hf Hf O O Hf O Hf O O O Hf O O O O Hf Hf O O Hf O O O O Hf Hf O O Hf Hf O O Hf O O Hf O O O Hf Hf O O O Hf O Hf O Hf O O O Dy Zr Zr O Dy O O O Zr O Zr O O O Zr O O O O Zr O", "tags": "11101010110010101110000110000110000010011010110111100110111000100001110011112122211211121222111221212222121122212221211121121112211112211221222211111111111111111111111", "positions_angstrom": [[4.241, 9.416, 11.096], [10.271, 0.994, 10.102], [2.263, 8.145, 12.936], [9.895, 1.526, 6.111], [6.116, 2.591, 12.147], [2.95, 8.216, 5.389], [3.758, 8.687, 12.459], [3.954, 6.67, 8.814], [8.736, 2.288, 11.946], [9.825, 1.132, 11.651], [7.539, 0.433, 5.343], [5.524, 9.154, 5.314], [1.511, 7.199, 11.799], [8.316, 4.594, 7.755], [7.913, 9.318, 11.467], [4.426, 3.384, 8.637], [3.396, 2.284, 12.499], [7.225, 4.522, 8.922], [1.828, 2.452, 10.445], [0.412, 2.685, 6.654], [1.203, 8.597, 7.3], [1.874, 0.763, 8.278], [1.94, 2.366, 6.238], [7.394, 5.913, 9.751], [8.254, 6.121, 11.126], [10.326, 4.081, 6.089], [7.068, 9.426, 5.784], [8.041, 10.284, 8.384], [0.317, 2.795, 8.283], [5.345, 8.559, 10.178], [1.831, 2.582, 12.084], [9.375, 7.399, 7.334], [2.1, 6.208, 6.883], [9.219, 7.242, 5.717], [4.06, 9.236, 6.044], [2.875, 1.327, 7.088], [0.664, 1.446, 12.554], [3.12, 4.274, 8.308], [8.546, 5.795, 5.392], [7.502, 3.277, 11.588], [6.771, 9.637, 12.564], [1.636, 7.568, 6.11], [8.096, 7.698, 11.518], [5.764, 4.244, 8.284], [7.496, 3.317, 9.968], [4.69, 2.058, 11.531], [8.265, 1.59, 6.22], [4.179, 8.253, 9.044], [0.623, 6.818, 10.495], [4.529, 2.923, 10.174], [7.75, 9.986, 9.966], [0.289, 7.352, 5.184], [3.415, 0.221, 6.045], [9.86, 5.91, 10.968], [3.069, 9.089, 9.95], [9.588, 9.929, 8.048], [7.749, 4.845, 12.077], [4.674, 0.459, 11.226], [9.238, 10.156, 12.111], [7.849, 1.303, 7.798], [10.303, 8.498, 8.098], [2.657, 5.803, 8.358], [1.498, 5.949, 9.46], [7.112, 9.356, 7.416], [8.732, 4.411, 6.211], [4.313, 8.902, 7.595], [8.168, 8.371, 5.183], [0.977, 1.716, 9.285], [1.367, 9.368, 13.335], [0.032, 8.087, 9.653], [4.19, 2.051, 7.734], [7.878, 3.098, 5.718], [4.317, 9.701, 18.047], [5.216, 3.007, 17.69], [0.744, 6.036, 20.148], [2.257, 3.488, 18.42], [0.74, 4.288, 23.816], [4.288, 0.68, 20.138], [4.241, 4.289, 23.816], [0.74, 9.538, 23.817], [9.492, 1.879, 21.807], [2.634, 0.489, 18.174], [5.985, 7.364, 14.569], [7.741, 9.537, 23.816], [7.7, 9.83, 18.578], [2.79, 7.384, 16.235], [6.035, 7.224, 19.641], [4.242, 9.537, 23.816], [2.385, 7.433, 19.736], [5.992, 9.855, 21.997], [5.989, 1.882, 21.807], [9.492, 9.854, 21.996], [7.762, 8.485, 20.059], [4.266, 8.419, 19.64], [0.853, 4.88, 17.818], [2.49, 8.387, 23.387], [4.238, 7.097, 23.754], [4.169, 8.89, 16.235], [9.492, 3.138, 23.389], [0.644, 0.794, 16.316], [4.242, 5.722, 22.286], [7.743, 4.288, 23.817], [7.744, 7.096, 23.757], [4.242, 1.848, 23.764], [9.587, 7.42, 19.728], [2.491, 4.606, 21.998], [9.653, 6.116, 18.108], [0.592, 8.767, 16.082], [9.492, 4.602, 21.994], [5.992, 3.137, 23.39], [9.492, 8.386, 23.388], [7.684, 0.704, 20.164], [0.741, 7.096, 23.761], [4.243, 0.475, 22.291], [2.485, 7.133, 21.803], [4.286, 5.955, 20.153], [0.742, 1.847, 23.762], [0.717, 8.657, 19.78], [7.997, 4.804, 18.279], [0.761, 9.877, 17.768], [2.493, 1.885, 21.809], [6.233, 8.509, 18.025], [9.297, 2.035, 19.732], [2.491, 3.139, 23.391], [0.701, 1.178, 20.055], [4.067, 5.819, 16.384], [2.611, 1.87, 19.639], [5.992, 4.605, 21.999], [5.992, 7.13, 21.805], [5.856, 2.019, 19.598], [7.836, 5.959, 20.059], [7.531, 3.224, 19.611], [4.256, 3.232, 19.999], [7.742, 0.472, 22.289], [0.741, 5.724, 22.287], [2.373, 8.542, 17.933], [6.016, 5.606, 18.226], [7.741, 1.846, 23.759], [0.743, 0.474, 22.29], [5.978, 0.563, 15.245], [7.744, 5.721, 22.287], [9.494, 7.13, 21.805], [5.991, 8.387, 23.387], [2.492, 9.858, 22.0], [9.895, 3.575, 18.573], [1.386, 3.963, 12.696], [0.889, 5.338, 14.219], [9.488, 7.29, 16.077], [6.538, 9.284, 14.516], [6.033, 0.574, 18.092], [10.3, 10.201, 14.489], [8.396, 8.985, 15.211], [8.932, 1.489, 14.89], [9.343, 8.724, 18.005], [5.974, 5.808, 15.713], [9.701, 6.582, 14.318], [6.265, 2.361, 16.048], [5.905, 3.957, 14.982], [2.536, 6.059, 18.251], [2.476, 7.089, 14.193], [4.114, 4.655, 18.52], [7.84, 5.982, 16.483], [9.237, 0.832, 18.1], [7.89, 3.185, 16.91], [0.98, 6.287, 16.302], [9.752, 2.259, 16.409], [0.426, 3.88, 16.042]]}, "structure_after_r2SCAN": {"cell_angstrom": [10.5, 10.5, 29.0], "elements": "Si O Si O O O O O O Si O O O O Si Si O Si O Si O O O O Si O Si Si O O Si O O Si Si Si O O O Si O Si O O O Si Si Si Si O O O O O O O O O O O Si Si O O Si O O Si O O O O Hf O O O O O O O O O O O Hf Hf Hf O Hf O O O O O Hf Hf O O Hf O Hf O O O Hf O O O O Hf Hf O O Hf O O O O Hf Hf O O Hf Hf O O Hf O O Hf O O O Hf Hf O O O Hf O Hf O Hf O O O Dy Zr Zr O Dy O O O Zr O Zr O O O Zr O O O O Zr O", "tags": "11101010110010101110000110000110000010011010110111100110111000100001110011112122211211121222111221212222121122212221211121121112211112211221222211111111111111111111111", "positions_angstrom": [[4.314, 9.471, 11.026], [10.226, 1.016, 10.078], [2.319, 8.215, 12.789], [9.895, 1.526, 6.111], [6.112, 2.606, 12.117], [2.95, 8.216, 5.389], [3.809, 8.806, 12.401], [3.954, 6.67, 8.814], [8.735, 2.358, 11.961], [9.774, 1.179, 11.611], [7.539, 0.433, 5.343], [5.524, 9.154, 5.314], [1.589, 7.156, 11.733], [8.316, 4.594, 7.755], [7.857, 9.341, 11.46], [4.426, 3.384, 8.637], [3.394, 2.208, 12.472], [7.222, 4.54, 8.916], [1.845, 2.379, 10.425], [0.412, 2.685, 6.654], [1.203, 8.597, 7.3], [1.874, 0.763, 8.278], [1.94, 2.366, 6.238], [7.396, 5.938, 9.736], [8.249, 6.158, 11.112], [10.326, 4.081, 6.089], [7.068, 9.426, 5.784], [8.041, 10.284, 8.384], [0.317, 2.795, 8.283], [5.383, 8.559, 10.133], [1.841, 2.535, 12.048], [9.375, 7.399, 7.334], [2.1, 6.208, 6.883], [9.219, 7.242, 5.717], [4.06, 9.236, 6.044], [2.875, 1.327, 7.088], [0.617, 1.454, 12.536], [3.12, 4.274, 8.308], [8.546, 5.795, 5.392], [7.484, 3.326, 11.588], [6.681, 9.613, 12.522], [1.636, 7.568, 6.11], [8.109, 7.734, 11.49], [5.764, 4.244, 8.284], [7.498, 3.346, 9.97], [4.697, 2.075, 11.495], [8.265, 1.59, 6.22], [4.195, 8.246, 9.031], [0.624, 6.81, 10.467], [4.506, 2.991, 10.187], [7.726, 10.008, 9.959], [0.289, 7.352, 5.184], [3.415, 0.221, 6.045], [9.857, 5.927, 10.964], [3.107, 9.113, 9.925], [9.588, 9.929, 8.048], [7.728, 4.893, 12.068], [4.744, 0.512, 11.081], [9.157, 10.229, 12.102], [7.849, 1.303, 7.798], [10.303, 8.498, 8.098], [2.657, 5.803, 8.358], [1.474, 5.929, 9.43], [7.112, 9.356, 7.416], [8.732, 4.411, 6.211], [4.313, 8.902, 7.595], [8.168, 8.371, 5.183], [0.962, 1.7, 9.266], [1.333, 9.385, 13.116], [0.043, 8.096, 9.653], [4.19, 2.051, 7.734], [7.878, 3.098, 5.718], [4.7, 9.878, 17.582], [5.671, 3.234, 17.442], [1.111, 6.246, 19.799], [2.602, 3.676, 18.127], [1.1, 4.536, 23.505], [4.66, 0.901, 19.814], [4.601, 4.536, 23.506], [1.101, 9.785, 23.506], [9.853, 2.127, 21.496], [3.008, 0.661, 17.802], [6.184, 7.14, 14.232], [8.101, 9.784, 23.505], [8.063, 10.032, 18.294], [3.198, 7.308, 15.991], [6.367, 7.446, 19.334], [4.602, 9.784, 23.506], [2.773, 7.657, 19.394], [6.352, 10.102, 21.686], [6.35, 2.129, 21.496], [9.852, 10.101, 21.685], [8.092, 8.704, 19.774], [4.602, 8.675, 19.227], [1.184, 5.085, 17.586], [2.851, 8.634, 23.076], [4.598, 7.344, 23.443], [4.669, 8.776, 15.855], [9.852, 3.385, 23.078], [0.861, 0.958, 15.926], [4.602, 5.97, 21.976], [8.104, 4.535, 23.506], [8.104, 7.343, 23.446], [4.603, 2.095, 23.453], [9.924, 7.624, 19.422], [2.851, 4.854, 21.687], [9.929, 6.284, 17.831], [0.685, 8.932, 15.789], [9.852, 4.849, 21.683], [6.352, 3.384, 23.079], [9.852, 8.634, 23.077], [8.04, 0.916, 19.859], [1.102, 7.343, 23.45], [4.603, 0.722, 21.98], [2.846, 7.38, 21.492], [4.617, 6.212, 19.851], [1.102, 2.094, 23.452], [1.103, 8.857, 19.388], [8.291, 4.974, 18.042], [1.087, 10.025, 17.397], [2.853, 2.132, 21.498], [6.598, 8.733, 17.709], [9.659, 2.229, 19.464], [2.852, 3.386, 23.08], [1.084, 1.382, 19.782], [4.379, 5.664, 16.06], [2.976, 2.038, 19.308], [6.353, 4.852, 21.688], [6.352, 7.378, 21.494], [6.224, 2.25, 19.286], [8.174, 6.194, 19.785], [7.911, 3.44, 19.429], [4.601, 3.438, 19.726], [8.103, 0.72, 21.978], [1.101, 5.971, 21.976], [2.751, 8.718, 17.469], [6.346, 5.845, 17.962], [8.102, 2.093, 23.448], [1.103, 0.722, 21.979], [5.988, 0.479, 15.169], [8.104, 5.969, 21.976], [9.855, 7.377, 21.494], [6.352, 8.635, 23.076], [2.853, 10.106, 21.689], [10.278, 3.737, 18.309], [1.413, 3.944, 12.586], [1.097, 5.486, 13.999], [9.66, 7.407, 15.841], [6.477, 9.141, 14.488], [6.438, 0.806, 17.761], [10.299, 10.27, 14.295], [8.418, 9.009, 15.098], [8.751, 1.572, 15.009], [9.659, 8.888, 17.749], [6.303, 5.61, 15.375], [9.921, 6.728, 14.081], [6.789, 2.211, 15.777], [6.377, 3.767, 14.669], [2.928, 6.261, 17.925], [2.681, 7.174, 14.014], [4.485, 4.798, 18.226], [8.123, 5.993, 16.178], [9.672, 0.984, 17.863], [8.234, 3.32, 16.812], [1.286, 6.464, 16.07], [10.033, 2.451, 16.241], [0.66, 4.072, 15.802]]}, "notes_on_the_results": {"known_limit": "Where our DFT code holds a lanthanide's 4f shell in the core, it uses pslibrary's PAW files with an added f projector. That projector was set by agreement with VASP, so a repeat in VASP isn't wholly independent. "}, "run_times": ["melt and quench of 2 cells with the learned potential PET-MAD, 64 runs (167 atoms): 2,020 to 5,222 s each on 4 vCPUs (AMD EPYC, Intel Xeon).", "r²SCAN relaxation in our DFT code, 128 runs (167 atoms): 122 to 805 s each on 16 vCPUs (AMD EPYC, Intel Xeon).", "HSE06 single point in our DFT code, 4 runs (167 atoms): 458 to 646 s each on 16 vCPUs (AMD EPYC)."]}